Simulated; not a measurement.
{"formula": "InPuO4", "space_group": "Cmmm", "property": "magnetic ground state among collinear orders", "method": {"name": "r²SCAN", "program": "dft", "known_error": "On compounds of Ce, Yb and the actinides in our tests, it told rightly whether a magnet has a net moment or is an antiferromagnet in 29 of 41, and gave moments to 30 of 43 that have no magnetic order."}, "notes": ["The moments are spins alone, and a site's is that within a sphere whose radius is about 0.4 of its atom's shortest bond.", "A label such as O1 counts that element's sites, in the structure's order.", "The values with spin–orbit coupling rest on a further run, with no atom moved and the spins started along c. All the others leave it out. A small change in an actinide's spin doesn't show that the coupling matters little.", "A partly filled 5f shell has several states in r²SCAN, and a calculation can end in one that is up to 0.1 eV per atom above the lowest, with another gap and another ranking of the magnetic orders.", "The moments on plutonium are the spins alone, without the orbital moment, which opposes the spin and is usually as large or larger. The real moments on plutonium, and their order, may be quite different, or they may vanish.", "r²SCAN puts the filled 5f levels of plutonium too high and the empty ones too low, so the real gap may be much wider than r²SCAN's, as it was by 1.5 to 2 eV in our tests of three dioxides."], "caution": "Some of these results are doubtful; see the notes after them.", "structure": {"cell": {"a": 6.836, "b": 6.915, "c": 3.472}, "sites": [["In", "2a", 0, 0, 0], ["Pu", "2c", 0.5, 0, 0.5], ["O", "4h", 0.1978, 0, 0.5], ["O", "4i", 0, 0.3094, 0]], "relaxed_in": "r²SCAN", "starting_structure": "a calculated one from the Alexandria database"}, "values": {"magnetic_order": "antiferromagnetic", "kind_of_order_is_decided_in_this_method": true, "net_moment_μB_per_formula_unit": 0.0, "site_moments_μB": {"Pu": [2.75, -2.75], "O1": [0.06, -0.06], "O2": [0.04, -0.04]}, "with_spin_orbit": {"sizes_of_spin_moments_μB": {"Pu": 2.56}}, "without_it_on_the_same_k_points": {"sizes_of_spin_moments_μB": {"Pu": 2.75}}, "list_of_orders_from_another_structure_or_filling": [{"order": "the ground state's order (spins opposed in none of the Pu–Pu pairs at 3.49 Å, half at 4.84 Å and all at 6.88 Å)", "energy_meV_per_magnetic_atom": -122}, {"order": "spins opposed in half of the Pu–Pu pairs at 3.49 Å, half at 4.84 Å and all at 6.88 Å", "energy_meV_per_magnetic_atom": -110}, {"order": "spins opposed in all of the Pu–Pu pairs at 3.49 Å, half at 4.84 Å and all at 6.88 Å", "energy_meV_per_magnetic_atom": -101}, {"order": "spins opposed in half of the Pu–Pu pairs at 3.49 Å, half at 4.84 Å and none at 6.88 Å", "energy_meV_per_magnetic_atom": -65}, {"order": "parallel spins", "energy_meV_per_magnetic_atom": 0}]}, "ground_state": {"method": "r²SCAN", "program": "dft", "energy_above_hull_meV_per_atom": 60}, "notes_on_the_results": {"notes": ["By their coarse meshes of k-points, the list's energies can be several meV off.", "Spins are parallel out to 3.47 Å, and opposed in half of the Pu–Pu pairs at 4.86 Å and in half at 5.97 Å. The spins form alternating (110) layers, 4.9 Å apart.", "This is the lowest state found from nine collinear starts. The list's distances and energies, per Pu, are from rougher runs with fewer k-points, on the structure to which parallel spins first relaxed. With the two compared states relaxed and with the full k-points, this state lies 2.6 meV per Pu below parallel spins. The list leaves out further states, from +2.5 up. In the list, the state at 0 is a metal.", "Parallel spins gain 130 meV per Pu by a distortion that changes the crystal's symmetry, to which an opposed order led, and the comparison allows for that. Much of that gain may come from another filling of the f orbitals, and not from the atoms' moves.", "In its magnetic order, a distortion strains the crystal by up to 0.9% and shifts atoms by up to 0.02 Å, which is averaged out in the structure that is given.", "The list is from before parallel spins gained 130 meV per Pu, so its differences hold much of that gain, and aren't couplings of the spins."]}}